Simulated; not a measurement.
{"formula": "Ni3BAs", "space_group": "C2/m", "property": "electric field gradients and quadrupole couplings", "method": {"name": "r²SCAN", "program": "our DFT code", "known_error": "In our tests on 74 crystals, 83 quadrupole couplings of various elements lay typically 10% from the measured ones, and within 25% four times in five, though small ones can be far off."}, "notes": ["The gradients are for atoms at rest. Vzz is the tensor's principal value of largest size. A coupling is the size of eQVzz/h, for the isotope's tabulated quadrupole moment Q (Stone, IAEA, INDC(NDS)-0833, 2021). A site's number counts its element's sites in the structure's order."], "caution": "Some of these results are doubtful; see the notes after them.", "values": {"sites": {"Ni1": {"Vzz_1e21_V_per_m2": -3.84, "asymmetry": 0.59, "isotope": "61Ni", "quadrupole_coupling_size_MHz": 15.0, "highest_NQR_line_MHz": 7.94}, "Ni2": {"Vzz_1e21_V_per_m2": -3.2, "asymmetry": 0.22, "isotope": "61Ni", "quadrupole_coupling_size_MHz": 12.5, "highest_NQR_line_MHz": 6.31}, "Ni3": {"Vzz_1e21_V_per_m2": -2.98, "asymmetry": 0.79, "isotope": "61Ni", "quadrupole_coupling_size_MHz": 11.7, "highest_NQR_line_MHz": 6.4}, "B": {"Vzz_1e21_V_per_m2": 0.32, "asymmetry": 0.31, "isotope": "11B", "quadrupole_coupling_size_MHz": 0.317, "highest_NQR_line_MHz": 0.161}, "As": {"Vzz_1e21_V_per_m2": -10.9, "asymmetry": 0.03, "Vzz_axis": "at 42° to its shortest bond (to Ni)", "isotope": "75As", "quadrupole_coupling_size_MHz": 81.8, "highest_NQR_line_MHz": 40.9}}}, "structure": {"cell": {"a": 12.136, "b": 3.067, "c": 5.988, "beta": 103.55}, "sites": [["Ni", "4i", 0.1026, 0, 0.1103], ["Ni", "4i", 0.2262, 0, 0.7697], ["Ni", "4i", 0.3914, 0, 0.5427], ["B", "4i", 0.2171, 0, 0.4171], ["As", "4i", 0.433, 0, 0.1843]], "relaxed_in": "r²SCAN", "starting_structure": "a calculated one from the Alexandria database"}, "ground_state": {"method": "r²SCAN", "program": "our DFT code", "energy_above_hull_meV_per_atom": 67, "magnetic_order": "none"}, "notes_on_the_results": {"notes": ["By Löwdin's projections, As's p orbital along the axis of Vzz holds 1.31 electrons, and the two across it 1.19 each on average. These counts move charge from anions to cations, so they compare only between sites with like neighbours, and to about 0.03 electron. In our tests an imbalance of under 0.2 electron followed the gradient poorly.", "The gradient at Ni1, Ni2 and Ni3 is less sure than the known error says. In our repeats of gradients over 0.3 × 10²¹ V/m² that passed our other checks, our DFT code's and VASP's sizes differed by over a quarter at 17 of 48 sites of Ni and 12 of 44 of Ir, against 4% of all others.", "At Ni1, Ni2, Ni3 and B, a coarser mesh of k-points may change the gradient by up to a quarter, or by 0.04 × 10²¹ V/m² where it is small."]}, "run_times": {"this_property": ["Our DFT code, r²SCAN single point with electric field gradients, 2 runs (10 atoms): 37 s (2,100 k-points) and 67 s (3,960 k-points) on 16 vCPUs (AMD EPYC).", "Our DFT code, r²SCAN single point (10 atoms, 972 k-points): 26 s on 16 vCPUs (AMD EPYC).", "Together these used 35 vCPU-minutes."]}}